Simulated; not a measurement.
{"formula": "Cr5Se6S2", "space_group": "P-3m1", "property": "band gap", "method": {"name": "HSE06, without phonons or spin–orbit coupling", "program": "dft", "known_error": "In our tests HSE06 left no gap in two magnets that are measured to have one of about 1 eV or more."}, "notes": ["The calculation keeps the crystal's symmetry, so it could miss a gap that needs orbitals or charges to order, or atoms to pair.", "The remaining notes are on the crystal's structure and ground state.", "A non-collinear magnetic order, of which none was calculated, may be lower.", "Without a U, r²SCAN can turn an insulating sulfide or selenide with moments into a metal, as r²SCAN did GaV₄S₈ in our tests, though most such metals had no gap in HSE06 either.", "r²SCAN can give a metal moments that are too large, or that the real one lacks, and can choose the wrong order.", "r²SCAN's large moments on Cr made several metals' volumes over 5% too large in our tests."], "caution": "The crystal's structure or ground state is in some doubt; see the notes after the results.", "structure": {"cell": {"a": 7.212, "c": 5.735}, "sites": [["Cr", "1a", 0, 0, 0], ["Cr", "1b", 0, 0, 0.5], ["Cr", "3e", 0.5, 0, 0], ["Se", "6i", 0.1667, 0.8333, 0.2515], ["S", "2d", "1/3", "2/3", 0.7999]], "relaxed_in": "r²SCAN", "starting_structure": "a calculated one, made by putting other elements into a structure from the Materials Project or the Crystallography Open Database and relaxing it with the learned potential PET-OMat"}, "values": {"band_gap_eV": 0.0}, "ground_state": {"method": "r²SCAN", "program": "dft", "energy_above_hull_meV_per_atom": 41, "band_gap_eV": 0.0, "magnetic_order": "ferrimagnetic"}, "notes_on_the_results": {"notes": ["Neither spin has a gap at the Fermi level in HSE06.", "The remaining notes are on the crystal's structure and ground state.", "Against the structure on which the magnetic orders were first compared, the lowest one's relaxation strains the crystal by up to 3.7%."]}, "run_times": {"this_property": ["HSE06 single point with band energies (13 atoms, 80 k-points, bands at 10 k-points, spin-polarised): 2.4 min on 16 vCPUs (AMD EPYC).", "HSE06 single point with band energies (13 atoms, 80 k-points, bands at 10 k-points, spin-polarised): 75 s on 32 vCPUs (AMD EPYC).", "PBEsol+U single point, 6 runs (13 atoms, 12 k-points, spin-polarised): 6 to 11 s each on 4 vCPUs (AMD EPYC), summing to 53 s.", "PBEsol+U search for the lowest filling of the orbitals (13 atoms, 12 k-points, spin-polarised, light settings): 8 s on 4 vCPUs (AMD EPYC).", "Together these used 82 vCPU-minutes."]}}